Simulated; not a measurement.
{"formula": "Ca3AlP3", "space_group": "Pnma", "property": "point defect", "of": {"defect": "interstitial H"}, "method": {"name": "HSE06 supercell at one k-point, with the atoms held where r²SCAN left them after a search in PBEsol, and corrected for its size", "program": "VASP 6.6.1, with our DFT code for the band gap and the permittivities, and pydefect 0.10.1 for the correction", "known_error": "Hydrogen's levels were 0.09 eV from measured ones on average in eight semiconductors."}, "notes": ["Charges from +1 to −1 were calculated, in a supercell of 84 atoms whose images lie 12.0 Å apart. There, at one mean-value k-point, away from Γ, VASP relaxed twelve defect structures with PBEsol, and then, with r²SCAN, the best at each charge that the defect held. A relaxation stops, often at its first step in the second functional, once it is predicted to gain under 4 meV more in the first or 8 meV in the second, and that gain is counted. One that runs out of steps may have up to 50 meV left. The size correction (after Kumagai and Oba) uses a static permittivity of 15.0 to 16.9 by axis.", "Only its likeliest places were calculated, so a lower one may have been missed. Only the nearest neighbours are listed, so longer bonds may be left out.", "The remaining notes are on the crystal's structure and ground state.", "The gap in r²SCAN is typically 20 to 30% too narrow, by our tests."], "caution": "The crystal's structure or ground state is in some doubt; see the notes after the results.", "values": {"host_band_gap_eV": 1.56, "stable_charges": [1, -1], "transition_levels": [{"charges": "+1/-1", "above_valence_band_eV": 1.17, "below_conduction_band_eV": 0.39}]}, "structure": {"cell": {"a": 11.985, "b": 4.072, "c": 13.081}, "sites": [["Ca", "4c", 0.0716, 0.25, 0.1043], ["Ca", "4c", 0.2732, 0.25, 0.2902], ["Ca", "4c", 0.3548, 0.25, 0.001], ["Al", "4c", 0.0568, 0.25, 0.7027], ["P", "4c", 0.0414, 0.25, 0.3506], ["P", "4c", 0.0976, 0.25, 0.8822], ["P", "4c", 0.24, 0.25, 0.6271]], "relaxed_in": "r²SCAN", "starting_structure": "a calculated one from the Alexandria database"}, "ground_state": {"method": "r²SCAN", "program": "our DFT code", "energy_above_hull_meV_per_atom": 0, "magnetic_order": "none"}, "notes_on_the_results": {"notes": ["VASP then ran HSE06 on two of the defect's structures and on the perfect cell, with the atoms held. Those are the states that were stable in r²SCAN or might become so, and the hybrid hasn't tested any other charge. The valence-band top is the perfect cell's highest level, moved by r²SCAN's step from its k-point to the true top, and the gap of 1.6 eV is HSE06's by our DFT code.", "As the Fermi level rises through the gap, the defect's charge goes from +1 to −1. (+1/−1) lies 1.17 eV above the valence-band top and 0.39 eV below the conduction-band bottom. It takes more than one electron at once (negative U), and there the charge 0 lies 0.37 eV higher by a hydrogen-like estimate.", "Counting from the valence-band top, the study from r²SCAN's energies, in the same gap, has (+1/−1) at 1.13 eV.", "At a charge of +1, it has 1 P at 1.45 Å. At a charge of −1, it has 1 Al at 1.78 Å and 3 Ca at 2.19 to 2.30 Å.", "The remaining notes are on the crystal's structure and ground state.", "Learned potentials relaxed some other structures of this formula and put them higher, and DFT didn't calculate them, so one may still be lower."]}, "run_times": {"this_property": ["Our DFT code, r²SCAN single point (28 atoms, 20 k-points): 18 s on 4 vCPUs (AMD EPYC).", "Our DFT code, HSE06 single point (28 atoms, 24 k-points): 2.5 min on 32 vCPUs (AMD EPYC).", "Our DFT code, r²SCAN single point with band energies (28 atoms, 32 k-points, bands at 4 k-points): 25 s on 4 vCPUs (AMD EPYC).", "Our DFT code, r²SCAN DFPT Γ-point phonons, permittivity and Born charges with their ground state (28 atoms, 40 k-points, further k-points of its own for the field's response): 2.8 min on 16 vCPUs (AMD EPYC).", "pydefect, finite-size charge corrections, 14 runs: 2 to 3 s each on 4 vCPUs, summing to 36 s.", "Its runs, timed or not, include those on the perfect crystal, and the semilocal search for the defect's structures."]}}